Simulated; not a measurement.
{"formula": "Mg8CuAu2", "space_group": "C2/m", "property": "relaxed structure and formation energy", "method": {"name": "r²SCAN", "program": "our DFT code", "known_error": "On alloys and other crystals with few anions or none in our tests, it missed measured formation enthalpies by 0.05 eV per atom and volumes by 1.5% on average. Its competing phases and elements may have used any of our builds. Put on one zero, their energies agreed within 0.13 meV per atom in nine of ten, but about one magnetic run in fifty ended in another state."}, "notes": ["A learned potential took the relaxation's first steps, and DFT finished it. No distortion of lower symmetry was looked for, except any that an order of spins or orbitals brings, so the crystal may be unstable against one.", "The values with spin–orbit coupling rest on a further run, with no atom moved. All the others leave it out. In our tests on six compounds, our DFT code and VASP differed by 0.01 eV per atom on average in the coupling's effect on the formation energy.", "The hull is built from a list of measured and predicted phases of these elements, in the same method. Most of those were relaxed by a learned potential and then loosely by DFT, which in a few left the potential's cell as it was.", "In our tests the cohesive energies of 22 transition metals missed by 0.4 eV per atom on average, and a compound carries its elements' errors in proportion.", "The states at the Fermi level are averaged over about 0.1 eV.", "A label such as Mg1 counts that element's sites, in the structure's order.", "The formation energy is relative to hcp Mg, fcc Cu and fcc Au.", "Our list of phases has no other structure of this formula, so none was compared."], "values": {"formation_energy_eV_per_atom": -0.292, "energy_above_hull_meV_per_atom": 49, "cohesive_energy_eV_per_atom": 2.51, "band_gap_eV": 0.0, "states_at_fermi_level_per_eV_per_atom": 0.3, "unenhanced_sommerfeld_coefficient_mJ_per_K2_per_mol_of_atoms": 0.7, "density_g_per_cm3": 5.12, "volume_Å3_per_atom": 19.23, "magnetic_order": "none", "formation_energy_with_spin_orbit_eV_per_atom": -0.304, "band_gap_with_spin_orbit_eV": 0.0, "states_at_fermi_level_with_spin_orbit_per_eV_per_atom": 0.29, "dimensions_of_bonding": 3, "is_polar": false, "nearest_neighbours_Å": {"Mg–Cu": 2.66, "Mg–Au": 2.73}, "neighbours": {"Mg1": "1 Cu at 2.66 Å, 2 Au at 2.78 Å and 6 Mg at 2.95 to 3.08 Å", "Mg2": "1 Cu at 2.70 Å, 3 Au (1 at 2.73 and 2 at 2.90 Å) and 6 Mg at 3.01 to 3.08 Å", "Mg3": "3 Au (1 at 2.74 and 2 at 2.97 Å) and 8 Mg at 3.00 to 3.26 Å", "Mg4": "2 Au at 2.74 and 3.35 Å, 2 Cu at 2.79 Å and 8 Mg at 2.95 to 3.44 Å", "Cu": "8 Mg (2 at 2.66, 2 at 2.70 and 4 at 2.79 Å) [distorted cube]", "Au": "10 Mg (9 at 2.73 to 2.97 and 1 at 3.35 Å)"}, "lowest_mixture_of_other_formulas": [{"formula": "Mg3Au", "space_group": "P6_3cm", "share_of_atoms": 0.727, "formation_energy_eV_per_atom": -0.434, "structure_is_from": "the Materials Project"}, {"formula": "Mg2Cu", "space_group": "Fddd", "share_of_atoms": 0.273, "formation_energy_eV_per_atom": -0.095, "structure_is_from": "the Materials Project"}], "energy_above_that_mixture_meV_per_atom": 49}, "structure": {"cell": {"a": 15.345, "b": 4.592, "c": 6.511, "beta": 112.75}, "sites": [["Mg", "4i", 0.1014, 0, 0.4372], ["Mg", "4i", 0.1635, 0, 0.9358], ["Mg", "4i", 0.3085, 0, 0.7284], ["Mg", "4i", 0.4792, 0, 0.2211], ["Cu", "2a", 0, 0, 0], ["Au", "4i", 0.3212, 0, 0.3207]], "relaxed_in": "r²SCAN", "before_relaxation": {"source": "a calculated one from the Alexandria database", "space_group": "C2/m", "cell": {"a": 15.375, "b": 4.628, "c": 6.65, "beta": 113.53}, "sites": [["Mg", "4i", 0.1011, 0, 0.4346], ["Mg", "4i", 0.1637, 0, 0.9323], ["Mg", "4i", 0.3099, 0, 0.7305], ["Mg", "4i", 0.4789, 0, 0.2198], ["Cu", "2a", 0, 0, 0], ["Au", "4i", 0.321, 0, 0.3244]]}}, "notes_on_the_results": {"notes": ["No moments survive from a start with parallel spins."]}, "run_times": {"relaxation_and_ground_state": ["The learned potential PET-MAD, first guess at the structure, which DFT may not use (11 atoms): 10 s on 4 vCPUs (AMD EPYC).", "Our DFT code, r²SCAN single point, 2 runs (11 atoms): 6 s (160 k-points, light settings) and 13 s (48 k-points, spin-polarised) on 4 vCPUs (AMD EPYC).", "Our DFT code, r²SCAN single point, 2 runs (11 atoms): 7 s (160 k-points, spin-polarised, light settings) and 12 s (480 k-points) on 16 vCPUs (AMD EPYC).", "Our DFT code, r²SCAN relaxation, 2 runs (11 atoms, 5 steps): 13 s (200 k-points) and 21 s (480 k-points) on 16 vCPUs (AMD EPYC).", "Our DFT code, r²SCAN single point with band energies (11 atoms, 243 k-points, bands at 278 k-points): 11 s on 16 vCPUs (AMD EPYC).", "Our DFT code, r²SCAN single point with density of states (11 atoms, 135 k-points, 1,080-point k-mesh for the density of states): 13 s on 16 vCPUs (AMD EPYC).", "Our DFT code, r²SCAN+SOC single point with density of states (11 atoms, 135 k-points, 1,080-point k-mesh for the density of states): 45 s on 16 vCPUs (AMD EPYC).", "Together these used 34 vCPU-minutes."]}}